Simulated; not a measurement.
{"formula": "Sr2IrPtSn4", "space_group": "Amm2", "property": "relaxed structure and formation energy", "method": {"name": "r²SCAN", "program": "our DFT code", "known_error": "On alloys and other crystals with few anions or none in our tests, it missed measured formation enthalpies by 0.05 eV per atom and volumes by 1.5% on average. Its competing phases and elements may have used one too. Put on one zero, their energies agreed within 0.13 meV per atom in nine of ten, but about one magnetic run in fifty ended in another state."}, "notes": ["A learned potential took the relaxation's first steps, and DFT finished it. No distortion of lower symmetry was looked for, except any that an order of spins or orbitals brings, so the crystal may be unstable against one.", "The values with spin–orbit coupling rest on a further run, with no atom moved. All the others leave it out. In our tests on six compounds, our DFT code and VASP differed by 0.01 eV per atom on average in the coupling's effect on the formation energy.", "The hull is built from a list of measured and predicted phases of these elements, in the same method. Most of those were relaxed by a learned potential and then loosely by DFT, which in a few left the potential's cell as it was.", "In our tests the cohesive energies of 22 transition metals missed by 0.4 eV per atom on average, and a compound carries its elements' errors in proportion.", "The states at the Fermi level are averaged over about 0.1 eV.", "A label such as Sr1 counts that element's sites, in the structure's order.", "The formation energy is relative to fcc Sr (ferromagnetic in r²SCAN, unlike the real metal; the moments lower that metal by about 8 meV per Sr atom), fcc Ir, fcc Pt and grey Sn.", "Our list of phases has no other structure of this formula, so none was compared.", "r²SCAN puts grey tin, the reference for Sn, about 0.1 eV per atom too far below white tin, the metal (against the real difference in Mehl et al., arXiv:2010.07168). So a metal's formation energy can be about 0.1 eV too high for each Sn atom, as our fit to measured intermetallics also finds, with a wide scatter. That changes its energy above the hull only where elemental Sn is a competing phase."], "values": {"formation_energy_eV_per_atom": -0.697, "energy_above_hull_meV_per_atom": 9, "cohesive_energy_eV_per_atom": 4.38, "band_gap_eV": 0.0, "states_at_fermi_level_per_eV_per_atom": 0.36, "unenhanced_sommerfeld_coefficient_mJ_per_K2_per_mol_of_atoms": 0.86, "density_g_per_cm3": 8.68, "volume_Å3_per_atom": 24.8, "magnetic_order": "none", "formation_energy_with_spin_orbit_eV_per_atom": -0.686, "band_gap_with_spin_orbit_eV": 0.0, "states_at_fermi_level_with_spin_orbit_per_eV_per_atom": 0.37, "dimensions_of_bonding": 3, "is_polar": true, "nearest_neighbours_Å": {"Ir–Sn": 2.75, "Pt–Sn": 2.78, "Sr–Ir": 3.22, "Sr–Pt": 3.23}, "neighbours": {"Sr1": "3 Ir (1 at 3.22 and 2 at 3.46 Å), 10 Sn (4 at 3.35, 4 at 3.68 and 2 at 3.69 Å) and 2 Sr at 4.09 Å", "Sr2": "3 Pt (1 at 3.23 and 2 at 3.45 Å), 10 Sn (4 at 3.38, 4 at 3.70 and 2 at 3.71 Å) and 2 Sr at 4.09 Å", "Ir": "6 Sn at 2.75 Å and 3 Sr (1 at 3.22 and 2 at 3.46 Å)", "Pt": "6 Sn (4 at 2.78 and 2 at 2.79 Å) and 3 Sr (1 at 3.23 and 2 at 3.45 Å)", "Sn1": "2 Ir at 2.75 Å, 1 Pt at 2.79 Å, 3 Sn (1 at 3.05 and 2 at 3.22 Å) and 5 Sr (2 at 3.38, 2 at 3.68 and 1 at 3.69 Å)", "Sn2": "1 Ir at 2.75 Å, 2 Pt at 2.78 Å, 3 Sn (1 at 3.14 and 2 at 3.22 Å) and 5 Sr (2 at 3.35, 2 at 3.70 and 1 at 3.71 Å)"}, "lowest_mixture_of_other_formulas": [{"formula": "SrIrSn2", "space_group": "Cmcm", "share_of_atoms": 0.5, "formation_energy_eV_per_atom": -0.606, "structure_is_by_analogy": true}, {"formula": "SrPtSn2", "space_group": "Cmcm", "share_of_atoms": 0.5, "formation_energy_eV_per_atom": -0.806, "structure_is_by_analogy": true}], "energy_above_that_mixture_meV_per_atom": 9}, "structure": {"cell": {"a": 7.682, "b": 4.379, "c": 11.795}, "sites": [["Sr", "2a", 0, 0, 0], ["Sr", "2b", 0.5, 0, 0.1202], ["Ir", "2a", 0, 0, 0.2726], ["Pt", "2b", 0.5, 0, 0.8462], ["Sn", "4c", 0.1983, 0, 0.7151], ["Sn", "4c", 0.2955, 0, 0.4049]], "relaxed_in": "r²SCAN", "before_relaxation": {"source": "a calculated one from the Open Quantum Materials Database", "space_group": "Amm2", "cell": {"a": 7.737, "b": 4.428, "c": 11.579}, "sites": [["Sr", "2a", 0, 0, 0], ["Sr", "2b", 0.5, 0, 0.1275], ["Ir", "2a", 0, 0, 0.275], ["Pt", "2b", 0.5, 0, 0.8516], ["Sn", "4c", 0.1988, 0, 0.7142], ["Sn", "4c", 0.2951, 0, 0.413]]}}, "notes_on_the_results": {"notes": ["No lower state came from starting with parallel or opposed spins."]}, "run_times": {"relaxation_and_ground_state": ["The learned potential PET-MAD, first guess at the structure, which DFT may not use (8 atoms): 10 s on 4 vCPUs (Intel Xeon).", "Our DFT code, r²SCAN single point, 6 runs (8 atoms): from 11 s (162 k-points, light settings) to 29 s (540 k-points) on 4 vCPUs (AMD EPYC), summing to 1.9 min.", "Our DFT code, r²SCAN single point, 4 runs (16 atoms, 96 k-points, spin-polarised, light settings): 18 to 38 s each on 16 vCPUs (AMD EPYC), summing to 1.8 min.", "Our DFT code, r²SCAN relaxation, 2 runs (8 atoms): 15 s (240 k-points, 6 steps) and 22 s (540 k-points, 5 steps) on 16 vCPUs (AMD EPYC).", "Our DFT code, r²SCAN single point with band energies (8 atoms, 240 k-points, bands at 208 k-points): 21 s on 16 vCPUs (AMD EPYC).", "Our DFT code, r²SCAN single point with density of states (8 atoms, 96 k-points, 768-point k-mesh for the density of states): 39 s on 4 vCPUs (AMD EPYC).", "Our DFT code, r²SCAN+SOC single point with density of states (8 atoms, 96 k-points, 768-point k-mesh for the density of states): 42 s on 16 vCPUs (AMD EPYC).", "Together these used 67 vCPU-minutes."]}}